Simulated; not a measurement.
{"film": "amorphous In–Ga–Zn oxide (In:Ga:Zn = 2:1:1)", "defect": "one H in an oxygen vacancy", "method": "Plane-wave PAW DFT in VASP 6.6.1, with the potentials In_d, Ga_d_GW, Zn, O and H, at 450 eV, in a periodic amorphous cell of about 72 metal atoms, made self-consistent at the one k-point (¼, ¼, ¼). Each run begins with a rough one in PBEsol, which in a charged cell gives a BRMIX warning, as it starts from neutral atoms. Every run is a single point at a structure that r²SCAN relaxed in our DFT code, in a cell that a learned potential had quenched. A defect's structure is a minimum from a search about one site. It needn't be the lowest there, nor its charge the stable one. The cell has one defect for about 100 O, and a uniform background cancels any charge. Its O are matched to the perfect film's by the least movement, which also names any vacant site, and a distance from the defect is from the nearest of that site and its H. r²SCAN and LAK are meta-GGAs, and HSE06 is a screened hybrid. A shift is a core electron's binding energy, as XPS sees it, less its element's mean in the perfect cell. An initial-state shift has no hole, and is that of the depth of r²SCAN's 1s level, for the metals too. A shift with the hole comes from the cost in total energy of taking an electron from one atom's O 1s, In 3d, Ga 2p or Zn 2p shell and out of the cell, while the valence electrons relax, without spin, and the atoms and the other core electrons are held. That cost less the 1s level's depth is set against its mean over eight O, or two atoms of that metal, drawn at random from the perfect cell, and the difference is added to the initial-state shift. A defect's cell is aligned with the perfect one on the levels of the half of the atoms that lie furthest from the defect. The atoms described are any hydroxyl's O, the nearest metal to any H on metal and, where electrons are trapped, the nearby metal or pair of metals whose spheres gain most s electrons in r²SCAN. Beside an H, those must also match the metals that hold the electrons in our DFT code. If that leaves no O or no metal, the most changed one is added, which is that within 4 Å whose 1s level the defect moves most, up or down. In, Ga and Zn count as bonded to O within 2.65, 2.35 and 2.5 Å, and to H within 2.45, 2.2 and 2.25, and H to O within 1.3.", "film's_making": "The film is modelled by 8 cubic, periodic and stoichiometric cells of 171 atoms, with no surface and no hydrogen of their own. A learned potential cooled each from a melt, at 10 K/ps from 1,900 to 700 K, at no pressure. r²SCAN relaxed the cells to zero pressure, though a cube keeps a shear stress of about 1 GPa, and aged them: it put a vacancy (neutral, and +2) or a proton at each O, or a hydride beside each metal atom, relaxed, undid that and relaxed again, and kept any form that was over 0.04 eV lower with no O–O or metal–metal bond. A wider search can still find lower ones. A sputtered or ALD film isn't made so, and its structure may differ.", "known_errors": "An initial-state shift can have the wrong sign beside a defect: in our first 450 or so defects, r²SCAN's hole added 0.4 to 1.0 eV at a hydroxyl, and took 0.3 to 1.0 eV from a metal with trapped electrons, 0.2 ± 0.1 from a hydride's metal and 0.1 ± 0.2 from an O beside a vacancy. Beside a charged defect that was alone, with no free carriers, the shifts would be roughly 0.2 eV higher for each positive charge and lower for each negative one, which can be 100% of them, and that isn't added. The few drawn atoms leave the zero of the shifts with a hole unsure by about 0.04 eV, or 8% of a shift of 0.5 eV. In five defects' cells, a cutoff of 600 eV or four k-points moved r²SCAN's shifts by at most 0.01 eV, or 2% of their mean size. Between gases, such shifts were within about 5% of those of PySCF with all electrons, though each metal had only two or three gases. No larger cell was tried, and no second code has repeated a film.", "lab_check": "Against hydroxyls' measured O 1s shifts in eight crystalline hydroxides and oxyhydroxides, r²SCAN's were 14% (0.16 eV) off on average, mostly too small, which passes our bar of 25%. LAK's and HSE06's were 12% off. In amorphous InGaZnO₄, ZnGa₂O₄ and ZnAl₂O₄, seven separations of O 1s from a metal's line, less the same in that metal's own oxide, were 92% (0.23 eV) off in r²SCAN, which misses that bar, though the sources themselves scatter by 0.1 to 0.3 eV. The shifts of metal–metal bonds in GaSe and InSe had the right sign and were 33% too small, but are too few for a test. No shift at a vacancy or a hydride was checked.", "series": "XPS shifts: single H atoms in oxygen vacancies in amorphous In–Ga–Zn oxide (In:Ga:Zn = 2:1:1)", "cell": {"name": "cell 1, site 106", "atoms_with_no_defect": "In36 Ga18 Zn18 O99", "side_Å": 13.07, "film's_density_g/cm³": 6.1}, "charge": "−1", "hydrogen_is": "H on metal", "metals_about_the_vacant_site_in_the_perfect_film": "In4", "atoms_within_4_Å_of_the_defect_or_described_below,_by_their_numbers_in_this_cell,_xyz_in_Å": "the vacant site: 0.44 -0.21 -0.24; H 170: 0.00 0.00 0.00; In 29: 0.72 1.69 -0.12; In 5: -1.82 -0.94 -0.06; In 7: 1.78 -0.71 -2.49; O 93: 2.60 -1.86 -0.99; O 157: 2.20 1.30 -1.85; O 111: -1.06 -2.38 -1.41; In 23: 1.95 -2.25 1.19; O 97: -0.26 2.49 1.57; O 102: -2.31 0.25 -1.91; O 83: -0.46 2.56 -1.56; O 151: -1.53 -2.34 1.66; O 104: -0.06 -0.56 -3.48; O 110: -3.19 0.42 0.74; In 30: -0.93 1.32 -3.11; O 130: 2.51 2.56 0.51; Zn 65: -1.04 -1.42 3.29; O 115: 0.79 -1.01 3.59; Ga 46: -1.18 1.98 3.06; Zn 56: -1.62 -1.80 -3.22; Ga 39: 3.79 1.92 -0.77", "about_this_form": ["A wider search in r²SCAN has since found a lower form at this site and charge.", "In r²SCAN this form's highest filled level lies over the conduction edge or within 0.3 eV of it, so in a larger cell the band may take its electrons.", "Its H is bonded as at charge +1, and metals nearby trap the two further electrons. Except in Ga-rich films with no In, such forms nearly always lie over their site's form at +1 in HSE06, even with the Fermi level at the conduction edge."], "atoms": [{"line": "O 1s of atom 93", "is": "the most changed O within 4 Å", "neighbours_(and_how_many_O_each_metal_has)": "Ga at 2.00 Å (5 O), In at 2.06 Å (4 O), In at 2.27 Å (5 O), In at 2.31 Å (3 O)", "from_the_defect_Å": 2.82, "in_the_perfect_film": "Ga at 1.96 Å (5 O), In at 2.03 Å (5 O), In at 2.18 Å (5 O), In at 2.35 Å (6 O)", "moved_from_there_Å": 0.22, "initial-state_shift_in_r²SCAN_eV": 0.57, "of_which_the_change_from_the_perfect_film_eV": 0.49, "shift_with_the_hole_eV": {"r²SCAN": 0.33, "LAK": 0.3, "HSE06": 0.3}}, {"line": "In 3d of atom 29", "is": "the nearest metal to an H on metal", "neighbours": "O at 2.06, 2.08, 2.11 and 2.32 Å; H at 1.85 Å; nearest metal Ga at 3.14 Å", "from_the_defect_Å": 1.84, "in_the_perfect_film": "O at 2.06, 2.07, 2.10, 2.10 and 2.31 Å; nearest metal Ga at 3.11 Å", "moved_from_there_Å": 0.2, "initial-state_shift_in_r²SCAN_eV": 0.3, "of_which_the_change_from_the_perfect_film_eV": 0.44, "shift_with_the_hole_eV": {"r²SCAN": 0.15, "LAK": 0.15, "HSE06": 0.16}}, {"line": "In 3d of atom 23", "is": "a metal with a share of the trapped electrons", "neighbours": "O at 2.14, 2.28 and 2.31 Å; nearest metal In at 3.00 Å", "from_the_defect_Å": 2.92, "in_the_perfect_film": "O at 2.07, 2.15, 2.19, 2.23, 2.35 and 2.51 Å; nearest metal In at 3.12 Å", "moved_from_there_Å": 0.79, "s_electrons_gained_in_r²SCAN": 0.32, "initial-state_shift_in_r²SCAN_eV": 0.2, "of_which_the_change_from_the_perfect_film_eV": -0.08, "shift_with_the_hole_eV": {"r²SCAN": -0.75, "LAK": -0.75, "HSE06": -0.87}}], "other_atoms_within_4_Å": {"columns": "the atom (and its neighbours), its distance from the defect in Å, its initial-state shift in r²SCAN, and the change in that from the perfect film, in eV", "rows": ["In 5 (5 O and 1 H, was 6 O) 2.05 0.38 0.20", "In 7 (4 O, was 5 O) 2.67 0.47 0.25", "O 157 (In3Ga) 2.83 0.39 0.16", "O 111 (InGaZn) 2.89 -0.06 0.18", "O 97 (In2Ga) 2.96 0.05 0.06", "O 102 (In3) 3.00 -0.30 0.06", "O 83 (In2Zn) 3.03 -0.18 0.10", "O 151 (In3Zn) 3.25 0.31 0.05", "O 104 (In2Zn) 3.30 0.02 -0.01", "O 110 (In2Zn, was In2Zn2) 3.30 -0.15 -0.34", "In 30 (5 O) 3.51 0.12 0.11", "O 130 (In2Ga) 3.53 -0.09 0.11", "Zn 65 (4 O) 3.73 -0.11 -0.18", "O 115 (In2Zn, was In3Zn) 3.81 -0.51 -0.34", "Ga 46 (4 O) 3.83 0.36 0.02", "Zn 56 (4 O) 3.96 -0.23 0.26", "Ga 39 (5 O, was 6 O) 4.00 0.17 0.30"]}, "initial-state_shifts_in_r²SCAN_of_the_cell's_98_O": {"mean_change_from_the_perfect_film_of_the_11_within_4_Å_eV": 0.05, "greatest_eV": {"here": 1.11, "at_the_same_sites_in_the_perfect_film": 1.03}, "number_over_+0.8_eV": {"here": 1, "at_the_same_sites_in_the_perfect_film": 1}}, "rough_addition_to_the_shifts_beside_the_defect_if_it_were_alone,_with_no_background_or_free_carriers,_as_a_point_charge_in_the_film's_calculated_static_permittivity_eV": -0.19, "mean_seconds_for_one_hole_on_16_vCPUs,_with_the_last_two_starting_from_r²SCAN's_orbitals": {"the start in PBEsol": 263, "r²SCAN": 494, "LAK": 664, "HSE06": 3147}, "run_times": ["r²SCAN ground state, with core levels and field gradients, in VASP, 2 runs (171 atoms): 657 to 845 s each on 16 vCPUs (AMD EPYC).", "single points with a core hole in r²SCAN, then LAK, then HSE06, in VASP, 3 runs (171 atoms): 4,358 to 4,782 s each on 16 vCPUs (AMD EPYC, Intel Xeon).", "LAK ground state, with core levels and field gradients, in VASP (171 atoms): 1,021 s on 16 vCPUs (AMD EPYC).", "HSE06 ground state, with core levels and field gradients, in VASP (171 atoms): 4,175 s on 16 vCPUs (AMD EPYC)."]}